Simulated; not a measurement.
{"formula": "Ba5Ge2Br2", "space_group": "Cmce", "property": "Bader charges", "method": {"name": "r²SCAN+rVV10, with Bader's analysis of the density", "program": "our DFT code", "known_error": "In our tests on over 100 crystals, our DFT code's and VASP's mean charges of an element differed by 0.01 e in the median, and by about 0.3 e at most, in perchlorates, where our DFT code's match a calculation with all the electrons."}, "notes": ["A Bader charge is not an oxidation state: in a salt it's usually smaller, and in an alloy it also counts how the atoms share the space.", "Our own script averages the atoms' charges, and gives any maximum of the density on a bond between two like atoms of a non-metal or metalloid to those atoms."], "caution": "The crystal's structure or ground state is in some doubt; see the notes after the results.", "structure": {"cell": {"a": 16.388, "b": 9.255, "c": 9.272}, "sites": [["Ba", "4a", 0, 0, 0], ["Ba", "16g", 0.119, 0.1436, 0.3596], ["Ge", "8f", 0, 0.1599, 0.6598], ["Br", "8d", 0.2028, 0, 0]], "relaxed_in": "r²SCAN+rVV10", "starting_structure": "a calculated one from the Alexandria database"}, "values": {"mean_charges_e": {"Ba": 1.19, "Ge": -2.07, "Br": -0.91}, "mean_basin_volumes_Å3": {"Ba": 32.6, "Ge": 47.0, "Br": 47.2}}, "ground_state": {"method": "r²SCAN+rVV10", "program": "our DFT code", "energy_above_hull_meV_per_atom": 46, "magnetic_order": "none"}, "notes_on_the_results": {"notes": ["The remaining notes are on the crystal's structure and ground state.", "In r²SCAN+rVV10, a gap as narrow as this crystal's is often half the real one, or less."]}, "run_times": {"this_property": ["Our DFT code, r²SCAN+rVV10 single point with Bader charges (18 atoms, 72 k-points): 30 s on 16 vCPUs (Intel Xeon)."]}}